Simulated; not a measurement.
{"formula": "BiI3", "space_group": "R-3", "property": "the gap, split-off energies, and Rashba and valley splittings of an insulator", "method": {"name": "a study of the band edges with spin–orbit coupling, starting from the crystal as relaxed in r²SCAN+rVV10", "program": "dft", "settings": {"functional": "r2SCAN"}, "run_in": "r²SCAN with spin–orbit coupling", "as_run": ["The DFT code calculated the crystal again in r²SCAN with spin–orbit coupling, self-consistently and with no atom moved."], "in_general": "The DFT code finds the band edges self-consistently with spin–orbit coupling, on the ground state's structure. A Rashba or other linear coefficient is half the slope at which the spins' branches part, from where time reversal joins them. In r²SCAN, split-off energies lie typically 5% under the measurements in Carrier and Wei (arXiv:cond-mat/0403409). One giant Rashba splitting matches Sakano's photoemission (arXiv:1205.3005). The gaps are too narrow. The DFT code gives the levels and spins. Our own scripts take their differences and slopes, and take the crystal field out of a split-off energy by Hopfield's model."}, "notes": ["The DFT code calculated the crystal again in r²SCAN with spin–orbit coupling, self-consistently and with no atom moved.", "The crystal has an inversion, which with time reversal keeps every level twofold, so no band's spins are split."], "values": {"band_gap_with_spin–orbit_coupling_in_r²SCAN_in_eV": 1.51, "split-off_energy_of_the_valence_edge_in_r²SCAN_in_eV": null, "spin_splitting_at_the_valence_edge_in_r²SCAN_in_meV": 0, "linear_coefficient_of_the_valence_edge's_spin_splitting_in_r²SCAN_in_eV_Å": 0, "share_of_Rashba's_pattern_in_the_valence_edge's_spins_in_r²SCAN_in_%": 0, "share_of_the_valence_edge's_spins_on_one_axis_in_r²SCAN_in_%": null, "overall_share_of_the_valence_edge's_spins_on_one_axis_in_r²SCAN_in_%": null, "split-off_energy_of_the_conduction_edge_in_r²SCAN_in_eV": null, "spin_splitting_at_the_conduction_edge_in_r²SCAN_in_meV": 0, "linear_coefficient_of_the_conduction_edge's_spin_splitting_in_r²SCAN_in_eV_Å": 0, "share_of_Rashba's_pattern_in_the_conduction_edge's_spins_in_r²SCAN_in_%": 0, "share_of_the_conduction_edge's_spins_on_one_axis_in_r²SCAN_in_%": null, "overall_share_of_the_conduction_edge's_spins_on_one_axis_in_r²SCAN_in_%": null, "valley_splitting_of_the_valence_edge_in_r²SCAN_in_meV": 0}, "structure": {"cell": {"a": 7.55, "c": 20.871}, "sites": [["Bi", "6c", 0, 0, 0.1666], ["I", "18f", 0.0033, 0.3353, 0.9198]], "relaxed_in": "r²SCAN+rVV10", "starting_structure": "a measured one from the Crystallography Open Database"}, "notes_on_the_results": {"notes": ["Band gap with the coupling: 1.51 eV, indirect, from a point near k = (0.09, 0.1, 0.68) to a point near k = (0, 0, 0.5), against 2.74 eV without it. At the conduction edge's k-point the direct gap is only 79 meV wider. Here k is in the reciprocal axes of the conventional cell.", "Without the coupling, neither edge is a threefold level that lies clear of the other bands, so no split-off energy is given."]}, "run_times": {"this_calculation": ["r²SCAN single point, 2 runs (8 atoms): 5 s (3×3×3 k-mesh) and 10 s (5×5×5 k-mesh) on 4 vCPUs (AMD EPYC).", "r²SCAN single point with band energies, 3 runs (8 atoms, 3×3×3 k-mesh): from 9 s (bands at 25 k-points) to 12 s (bands at 52 k-points) on 4 vCPUs (AMD EPYC), summing to 32 s.", "r²SCAN+SOC single point with band energies (8 atoms, 3×3×3 k-mesh, with a search for the band edges over many further k-points): 13 s on 16 vCPUs (Intel Xeon).", "Together these used 6.6 vCPU-minutes."]}}